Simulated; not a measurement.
{"formula": "Li4Tb3BiS8", "space_group": "R-3m", "property": "Bader charges", "method": {"name": "r²SCAN, with Bader's analysis of the density", "program": "our DFT code", "known_error": "In our tests on ten compounds of lanthanides with 4f in the core, our DFT code's charge on the lanthanide was 0.03 to 0.08 e higher than VASP's, and no other element's differed by more."}, "notes": ["Sites are numbered by element in the order of the structure's list, and are given only where an element's atoms differ by 0.05 e or more.", "A Bader charge is not an oxidation state: in a salt it's usually smaller, and in an alloy it also counts how the atoms share the space.", "Our own script averages the atoms' charges, and gives any maximum of the density on a bond between two like atoms of a non-metal or metalloid to those atoms.", "The values leave out spin–orbit coupling.", "The remaining notes are on the crystal's structure and ground state.", "Tb is calculated as trivalent, with its 4f electrons held in the core, so their moment and levels are left out. Its PAW file is pslibrary's, regenerated with an added f projector that was set by agreement with VASP.", "The gap in r²SCAN is usually too narrow, but the 4f levels that are left out, above all Pr's and Tb's, can really lie inside a wide gap, and make the real one narrower still.", "With spin–orbit coupling a gap in r²SCAN is usually too narrow, so it needn't be nearer the real one than the gap without.", "The ground state's values with spin–orbit coupling are our DFT code's without it, plus the changes that VASP finds in r²SCAN, since our DFT code can't add it with our PAW files that hold 4f electrons in the core."], "caution": "The crystal's structure or ground state is in some doubt; see the notes after the results.", "structure": {"cell": {"a": 7.882, "c": 18.612}, "sites": [["Li", "3a", 0, 0, 0], ["Li", "9e", 0.5, 0, 0], ["Tb", "9d", 0.5, 0, 0.5], ["Bi", "3b", 0, 0, 0.5], ["S", "6c", 0, 0, 0.2497], ["S", "18h", 0.1641, 0.8359, 0.0821]], "relaxed_in": "r²SCAN", "starting_structure": "a calculated one from the Alexandria database"}, "values": {"mean_charges_e": {"Li": 0.91, "Tb": 1.95, "Bi": 1.39, "S": -1.36}, "charges_of_unlike_sites_e": {"S1": -1.43, "S2": -1.34}, "mean_basin_volumes_Å3": {"Li": 4.0, "Tb": 15.8, "Bi": 20.6, "S": 31.2}}, "ground_state": {"method": "r²SCAN", "program": "our DFT code", "energy_above_hull_meV_per_atom": 2, "magnetic_order_without_4f_moments": "none"}, "notes_on_the_results": {"notes": ["The remaining notes are on the crystal's structure and ground state.", "The ground state's band edges weren't searched for again with spin–orbit coupling, so its gap with that may be too wide."]}, "run_times": {"this_property": ["Our DFT code, r²SCAN single point with Bader charges (16 atoms, 5×5×5 k-mesh): 35 s on 4 vCPUs (Intel Xeon)."]}}